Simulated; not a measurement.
{"formula": "HfPt3", "space_group": "Pm-3m", "property": "relaxed structure and formation energy", "method": {"name": "r²SCAN", "program": "our DFT code", "known_error": "On alloys and other crystals with few anions or none in our tests, it missed measured formation enthalpies by 0.05 eV per atom and volumes by 1.5% on average. Its competing phases and elements may have used any of our builds. Put on one zero, their energies agreed within 0.13 meV per atom in nine of ten, but about one magnetic run in fifty ended in another state."}, "notes": ["A learned potential took the relaxation's first steps, and DFT finished it. No distortion of lower symmetry was looked for, except any that an order of spins or orbitals brings, so the crystal may be unstable against one.", "The values with spin–orbit coupling rest on a further run, with no atom moved. All the others leave it out. In our tests on six compounds, our DFT code and VASP differed by 0.01 eV per atom on average in the coupling's effect on the formation energy.", "The hull is built from a list of measured and predicted phases of these elements, in the same method. Most of those were relaxed by a learned potential and then loosely by DFT, which in a few left the potential's cell as it was.", "In our tests the cohesive energies of 22 transition metals missed by 0.4 eV per atom on average, and a compound carries its elements' errors in proportion.", "The states at the Fermi level are averaged over about 0.1 eV.", "The formation energy is relative to hcp Hf and fcc Pt.", "The relaxed crystal is itself among the listed phases, one from the Materials Project."], "values": {"formation_energy_eV_per_atom": -1.145, "energy_above_hull_meV_per_atom": 0, "cohesive_energy_eV_per_atom": 7.0, "band_gap_eV": 0.0, "states_at_fermi_level_per_eV_per_atom": 0.05, "unenhanced_sommerfeld_coefficient_mJ_per_K2_per_mol_of_atoms": 0.11, "density_g_per_cm3": 19.72, "volume_Å3_per_atom": 16.08, "magnetic_order": "none", "formation_energy_with_spin_orbit_eV_per_atom": -1.12, "band_gap_with_spin_orbit_eV": 0.0, "states_at_fermi_level_with_spin_orbit_per_eV_per_atom": 0.05, "dimensions_of_bonding": 3, "is_polar": false, "nearest_neighbours_Å": {"Hf–Pt": 2.83}, "neighbours": {"Hf": "12 Pt at 2.83 Å [cuboctahedron]", "Pt": "4 Hf at 2.83 Å and 8 Pt at 2.83 Å [cuboctahedron]"}, "lowest_mixture_of_other_formulas": [{"formula": "HfPt4", "space_group": "P4/mmm", "share_of_atoms": 0.5, "formation_energy_eV_per_atom": -0.922, "structure_is_from": "the Materials Project"}, {"formula": "Hf3Pt7", "space_group": "P-1", "share_of_atoms": 0.5, "formation_energy_eV_per_atom": -1.082, "structure_is_by_analogy": true}], "energy_above_that_mixture_meV_per_atom": -143}, "measured": ["Measured on HfPt3 (P63/mmc): formation enthalpy -513 kJ/mol (298 K).", "Measured on HfPt3 (P63/mmc): volume 15.83 Å³/atom (diffraction)."], "structure": {"cell": {"a": 4.007}, "sites": [["Hf", "1a", 0, 0, 0], ["Pt", "3c", 0, 0.5, 0.5]], "relaxed_in": "r²SCAN", "before_relaxation": {"source": "a calculated one from the Open Quantum Materials Database", "space_group": "Pm-3m", "cell": {"a": 4.031}, "sites": [["Hf", "1a", 0, 0, 0], ["Pt", "3c", 0, 0.5, 0.5]]}}, "notes_on_the_results": {"notes": ["Another structure of this formula, a measured one (COD 1523507) in space group P6_3/mmc, lies 5 meV per atom below the crystal, which counts as a tie, and has nearly the same volume.", "No lower state came from starting with parallel spins."]}, "run_times": {"relaxation_and_ground_state": ["The learned potential PET-MAD, first guess at the structure, which DFT may not use (4 atoms): 10 s on 4 vCPUs (AMD EPYC).", "Our DFT code, r²SCAN single point, 4 runs (4 atoms): from 3 s (500 k-points, light settings) to 7 s (500 k-points, spin-polarised, light settings) on 4 vCPUs, summing to 18 s.", "Our DFT code, r²SCAN relaxation, 2 runs (4 atoms): 5 s (9×9×9 k-mesh, 4 steps) and 9 s (3,456 k-points, 2 steps) on 4 vCPUs (AMD EPYC).", "Our DFT code, r²SCAN single point with band energies (4 atoms, 686 k-points, bands at 140 k-points): 6 s on 4 vCPUs (AMD EPYC).", "Our DFT code, r²SCAN single point with density of states (4 atoms, 2,000 k-points): 7 s on 4 vCPUs (AMD EPYC).", "Our DFT code, r²SCAN+SOC single point with density of states (4 atoms, 2,000 k-points): 9 s on 16 vCPUs (AMD EPYC).", "Together these used 6.1 vCPU-minutes."]}}